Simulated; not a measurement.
{"formula": "YFeAl", "space_group": "Imma", "property": "altermagnetism and spin splitting", "method": {"name": "r²SCAN", "program": "dft", "known_error": "Its classing of a given order agreed with a second analysis for all 137 antiferromagnets in our tests, so it is as sure as the calculated order and structure."}, "notes": ["The remaining notes are on the crystal's structure and ground state.", "r²SCAN puts the magnetic metals Cr, Fe and Co too low in energy beside many of their compounds, so one that has been made can seem unstable, most of all where that element is among its competing phases.", "r²SCAN can give a metal moments that are too large, or that the real one lacks, and can choose the wrong order."], "caution": "The crystal's structure or ground state is in some doubt; see the notes after the results.", "structure": {"cell": {"a": 5.379, "b": 5.496, "c": 7.578}, "sites": [["Y", "4e", 0, 0.25, 0.6218], ["Fe", "4c", 0.25, 0.25, 0.25], ["Al", "4a", 0, 0, 0]], "relaxed_in": "r²SCAN", "starting_structure": "a calculated one from the Materials Project"}, "values": {"is_altermagnet": false, "largest_spin_moment_within_a_sphere_μB": 2.76, "best_other_order_less_best_altermagnet_meV_per_magnetic_atom": -102}, "ground_state": {"method": "r²SCAN", "program": "dft", "energy_above_hull_meV_per_atom": 50, "magnetic_order": "antiferromagnetic", "kind_of_order_is_decided_in_this_method": false}, "notes_on_the_results": {"notes": ["In the calculated order, spins are parallel out to 2.69 Å, and opposed in half of the Fe–Fe pairs at 4.68 Å and in none at 5.38 Å. The real crystal's pattern can be another.", "It isn't an altermagnet, since a translation takes one spin's atoms to the other's, which makes the two spins' bands the same at every k-point. Of the orders that were searched, the best altermagnet lies 102 meV per Fe higher. That compares the best order of each sort on the structure and k-points of the search's rougher runs, and so leaves out what each gains by relaxing.", "The remaining notes are on the crystal's structure and ground state.", "Another structure of this formula, one from the Materials Project in space group Amm2, lies 18 meV per atom below the crystal.", "The magnetic order is undecided, since the lowest states are too close to rank with confidence.", "In its magnetic order, a distortion strains the crystal by up to 0.3%, which is averaged out in the structure that is given."]}}